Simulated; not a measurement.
{"formula": "Mg3B7O13S", "space_group": "I-4c2", "property": "refractive index and optical absorption", "method": {"name": "r²SCAN by independent particles, moved to HSE06's gap, without excitons, local fields, phonons or spin–orbit coupling", "program": "dft", "known_error": "We have no test on magnets, and in our tests on 54 other crystals with direct gaps over 1.2 eV, it missed the refractive index measured below the gap by 3% on average."}, "notes": ["In a magnet one shift for all transitions is crude, and those within an ion's own shell, which colour many such crystals, are missing.", "The onsets share the error of HSE06's gap. We have no test on such magnets, and in our tests on 44 magnetic insulators of 3d metals HSE06 missed the measured gap by 0.7 eV on average.", "Coordinates of k are in the reciprocal axes of the conventional cell.", "The remaining notes are on the crystal's structure and ground state.", "Where the moments lie on non-metals, the gap in r²SCAN can be far narrower than a hybrid functional's.", "r²SCAN can choose the wrong magnetic order, or give one to a crystal that really has none."], "caution": "Some of these results are doubtful; see the notes after them.", "structure": {"cell": {"a": 8.525, "c": 12.045}, "sites": [["Mg", "4b", 0, 0, 0], ["Mg", "8e", 0.2205, 0.2205, 0.25], ["B", "4c", 0, 0.5, 0.25], ["B", "8h", 0.249, 0.749, 0], ["B", "16i", 0.0018, 0.339, 0.9197], ["O", "4d", 0, 0.5, 0], ["O", "16i", 0.0798, 0.3818, 0.8187], ["O", "16i", 0.0839, 0.2212, 0.9804], ["O", "16i", 0.1591, 0.2996, 0.4021], ["S", "4a", 0, 0, 0.25]], "relaxed_in": "r²SCAN", "starting_structure": "a calculated one from the Open Quantum Materials Database"}, "values": {"refractive_index_at_long_wavelengths": 1.72, "electronic_permittivity": 2.97, "refractive_index_at_589_nm": 1.81, "refractive_index_at_589_nm_by_polarisation": {"across c": 1.82, "along c": 1.79}, "birefringence_at_long_wavelengths": 0.012, "birefringence_at_589_nm": 0.025, "abbe_number": null, "onset_of_direct_absorption_at_1_per_μm_eV": 2.15, "onset_above_band_gap_eV": 0.09, "onset_of_direct_absorption_at_10_per_μm_eV": 3.91, "direct_absorption_at_589_nm_per_μm": 0.33, "efficiency_of_an_ideal_solar_cell_0.5_μm_thick_by_direct_absorption_percent": 12.8}, "ground_state": {"method": "r²SCAN", "program": "dft", "energy_above_hull_meV_per_atom": 43, "magnetic_order": "ferromagnetic", "kind_of_order_is_decided_in_this_method": false}, "notes_on_the_results": {"notes": ["Every transition is moved up by 1.02 eV, which makes the least direct gap 2.08 eV, as in HSE06. The band gap in HSE06 is 2.06 eV, and without phonons nothing is absorbed between the two.", "The transition across r²SCAN's least direct gap, at the zone-boundary point k = (0.5, 0.5, 0), is forbidden or nearly so: its Kane energy 2|p|²/m is under 0.01 eV. No transition at that point up to 3.0 eV higher has a mean Kane energy of 1 eV.", "The polarisations' onsets lie close together: their spread, from where one reaches 1 per μm to where all do, is 0.01 eV.", "Up to 9 eV, the mean ε₂, smoothed by 0.1 eV, has peaks of 0.58 at 2.9 eV and 0.64 at 3.6 eV.", "Light of 589 nm lies above the direct gap, so the index there is the real part of a complex one, which we haven't tested and which can change fast with the wavelength. The mean index rises by 0.0841 from 656 to 486 nm, for an Abbe number of 9.7, which doesn't count, since the crystal absorbs at or near those wavelengths.", "Sunlight (AM1.5G) offers 13.3 mA/cm² above the band gap of 2.06 eV, of which a film 500 nm thick on a mirror, with no reflection at its front, absorbs 8.0. With only the radiative loss of a perfect absorber with that gap, a film's efficiency would be 12.8%.", "The remaining notes are on the crystal's structure and ground state.", "The crystal's relaxation began in space group F-43c with 48 atoms in the primitive cell, and didn't keep that symmetry.", "The magnetic order is undecided, since the lowest states are too close to rank with confidence.", "The gap depends on the order: in r²SCAN and on the same k-points, another state, with opposed spins and no net moment, has a gap that is 0.10 eV wider."]}, "run_times": {"this_property": ["HSE06 single point with band energies (48 atoms, 16 k-points, bands at 2 k-points, spin-polarised): 88 s on 16 vCPUs (AMD EPYC).", "r²SCAN single point with independent-particle optics (48 atoms, 5×5×5 k-mesh, 247 bands, k·p interpolation between the k-points, spin-polarised): 96 s on 16 vCPUs (AMD EPYC).", "r²SCAN single point with independent-particle optics (48 atoms, 5×5×5 k-mesh, 1 k-point for the optics, 57 empty bands, spin-polarised): 98 s on 16 vCPUs (AMD EPYC).", "Together these used 75 vCPU-minutes."]}}